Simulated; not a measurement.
{"formula": "K4MnBr6", "space_group": "R-3c", "property": "effective masses", "method": {"name": "r²SCAN+U+rVV10 without spin–orbit coupling or phonons, as the bare bands' conductivity masses, averaged over each edge's carriers at 300 K", "program": "The DFT code and BoltzTraP2 26.3.1"}, "notes": ["A carrier's mass is the harmonic mean over directions.", "The distance to the next band is the least at one k-point, among the states within 0.1 eV of the edge.", "Spin–orbit coupling splits a degenerate valence top, and can make the holes' density-of-states mass lighter.", "The moments are held in their order, which a real crystal may have lost at 300 K. Another order, even of nearly the same energy, can halve or double a heavy mass.", "These masses can depend strongly on the U, and with the same U two codes differed by a quarter in one of our tests. Real carriers in such a crystal may hop as small polarons, which are left out.", "Coordinates of k are in the reciprocal axes of the conventional cell.", "The remaining notes are on the crystal's structure and ground state.", "In our tests on five chlorides and bromides, the gap in r²SCAN with a U was up to 1.5 eV too narrow.", "r²SCAN+U+rVV10 can choose the wrong magnetic order, or give one to a crystal that really has none."], "caution": "Some of these results are doubtful; see the notes after them.", "values": {"electron_mass_mₑ": 0.41, "electron_masses_by_direction_mₑ": {"in the ab plane": 0.43, "along c": 0.39}, "electron_density_of_states_mass_mₑ": 0.39, "effective_density_of_conduction_states_at_300_K_per_cm3": 6.2e+18, "conduction_bottom_at": "Γ", "distance_to_the_next_conduction_band_of_its_spin_eV": 0.18, "hole_mass_mₑ": 3.7, "hole_masses_by_direction_mₑ": {"in the ab plane": 3.7, "along c": 3.6}, "hole_density_of_states_mass_mₑ": 6.9, "effective_density_of_valence_states_at_300_K_per_cm3": 4.5e+20, "valence_top_at": "zone-boundary point k = (0, 0, 1.5)", "distance_to_the_next_valence_band_of_its_spin_eV": 0.0}, "structure": {"cell": {"a": 12.509, "c": 15.452}, "sites": [["K", "6a", 0, 0, 0.25], ["K", "18e", 0.3793, 0, 0.25], ["Mn", "6b", 0, 0, 0], ["Br", "36f", 0.0327, 0.1916, 0.3985]], "relaxed_in": "r²SCAN+U+rVV10 (U = 1.7 eV on Mn)", "starting_structure": "a calculated one from the Materials Project"}, "ground_state": {"method": "r²SCAN+U+rVV10", "program": "dft", "energy_above_hull_meV_per_atom": 0, "magnetic_order": "antiferromagnetic", "kind_of_order_is_decided_in_this_method": false}, "notes_on_the_results": {"notes": ["Two bands of one spin meet at the valence top.", "The remaining notes are on the crystal's structure and ground state.", "The magnetic order is undecided, since the lowest states are too close to rank with confidence. The spins lie 7.7 Å or more apart and hardly couple, so they would be paramagnetic at all but the lowest temperatures.", "The gap depends on the order: in r²SCAN+U+rVV10 and on the same k-points, another state, with a net moment of 5.0 μB per formula unit, has a gap that is 0.19 eV narrower."], "on_the_method": {"known_error": "We have no test on magnets or on bands as narrow as its holes', whose masses depend strongly on the functional and the U, and whose real carriers often hop as small polarons."}}, "run_times": {"this_property": ["r²SCAN+U+rVV10 single point with band energies, 6 runs (22 atoms, 54 k-points, spin-polarised): from 23 s (bands at 20 k-points) to 99 s (bands at 261 k-points) on 16 vCPUs (AMD EPYC), summing to 6.4 min.", "BoltzTraP2, band interpolation and Boltzmann transport (22 atoms, 12 bands, 436 irreducible k-points): 16 s on 4 vCPUs (AMD EPYC).", "Together these used 1.7 vCPU-hours."]}}